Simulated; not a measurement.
{"formula": "AgPd(IO3)3", "space_group": "P-1", "property": "relaxed structure and ground state", "method": {"name": "BLYP", "program": "dft", "in_general": "The crystal is relaxed with density functional theory in a plane-wave PAW code, using BLYP, a GGA functional, with spin. DFT starts from a learned potential's guess (PET-MAD or PET-OMat) where that lies near the starting structure, and from the starting structure too where the guess goes far. A few collinear magnetic orders are tried wherever a moment survives, and the relaxation keeps the starting symmetry unless such an order lowers it. All this is at 0 K, for perfectly ordered crystals, without zero-point energy, spin–orbit coupling, a Hubbard U or long-range dispersion forces."}, "values": {"volume_Å3_per_atom": 19.47, "density_g_per_cm3": 4.5, "formation_energy_eV_per_atom": -0.224, "band_gap_eV": 1.39, "least_direct_gap_eV": 1.39, "magnetic_order": "none"}, "structure": {"cell": {"a": 7.789, "b": 9.141, "c": 8.539, "alpha": 65.21, "beta": 81.16, "gamma": 88.1}, "sites": [["Ag", "2i", 0.3576, 0.1068, 0.1835], ["Pd", "1a", 0, 0, 0], ["Pd", "1b", 0, 0, 0.5], ["I", "2i", 0.2755, 0.6963, 0.7195], ["I", "2i", 0.2503, 0.2329, 0.6006], ["I", "2i", 0.2988, 0.7307, 0.1965], ["O", "2i", 0.0718, 0.2134, 0.7885], ["O", "2i", 0.1701, 0.8994, 0.6726], ["O", "2i", 0.106, 0.2207, 0.4459], ["O", "2i", 0.2345, 0.6148, -0.0437], ["O", "2i", 0.2545, 0.9396, 0.0238], ["O", "2i", 0.2759, 0.4503, 0.5079], ["O", "2i", 0.3324, 0.8142, 0.3549], ["O", "2i", 0.4726, 0.2807, 0.887], ["O", "2i", 0.5072, 0.7649, 0.6709]], "relaxed_in": "BLYP", "starting_structure": "a measured one from the Crystallography Open Database", "before_relaxation": {"space_group": "P-1", "cell": {"a": 7.315, "b": 7.991, "c": 8.575, "alpha": 63.75, "beta": 76.59, "gamma": 82.27}, "sites": [["Ag", "2i", 0.3167, 0.1786, 0.1575], ["Pd", "1a", 0, 0, 0], ["Pd", "1b", 0, 0, 0.5], ["I", "2i", 0.2465, 0.644, 0.768], ["I", "2i", 0.2798, 0.2091, 0.603], ["I", "2i", 0.3058, 0.7156, 0.2144], ["O", "2i", 0.0791, 0.2238, 0.7721], ["O", "2i", 0.0894, 0.8586, 0.731], ["O", "2i", 0.1405, 0.2263, 0.4422], ["O", "2i", 0.2136, 0.5601, 0.0035], ["O", "2i", 0.2738, 0.9311, 0.0134], ["O", "2i", 0.3214, 0.4513, 0.5092], ["O", "2i", 0.325, 0.8335, 0.3455], ["O", "2i", 0.4461, 0.3266, 0.8576], ["O", "2i", 0.4625, 0.7641, 0.6871]]}}, "measured": ["Measured at 173 K: a = 7.315 Å, b = 7.991 Å, c = 8.575 Å, α = 63.75°, β = 76.59° and γ = 82.27° (Sun et al., Inorganic Chemistry, 2010; COD 4316839). The relaxed volume is 24.7% larger. In the measured cell, the relaxed fractional coordinates put the farthest atom 0.69 Å from its measured place. One Ag atom's 6 nearest O in the measured crystal lie at a mean of 2.61 Å, and in the relaxed one the same atoms lie at a mean of 2.91 Å. One I atom's 3 nearest O in the measured crystal lie at a mean of 1.82 Å, and in the relaxed one the same atoms lie at a mean of 1.87 Å. Either the calculation or the measurement may be at fault, since published coordinates are often much less sure than the cell."], "notes_on_the_results": {"notes": ["Relaxed AgPd(IO₃)₃: space group P-1, 28 atoms in the primitive cell, 19.47 Å³ per atom, 4.50 g/cm³", "Neighbours: Ag has 4 O (2 at 2.40, 1 at 2.45 and 1 at 2.65 Å) [AgO₄, all to one side, with angles of 65 to 171°]. Pd1 and Pd2 have 4 O at 2.04 to 2.06 Å [PdO₄ square]. I1, I2 and I3 have 3 O at 1.81 to 1.92 Å [IO₃ trigonal pyramid]. O1, O2 and O3 have 1 I at 1.90 to 1.91 Å and 1 Pd at 2.04 to 2.05 Å (I–O–Pd 118 to 125°). O4 and O6 have 1 I at 1.81 to 1.82 Å. O5 has 1 I at 1.92 Å, 1 Pd at 2.06 Å (I–O–Pd 118°) and 1 Ag at 2.65 Å. O7, O8 and O9 have 1 I at 1.83 to 1.86 Å and 1 Ag at 2.40 to 2.45 Å (I–O–Ag 105 to 126°). The shortest Ag–Pd distance is 3.42 Å.", "The strongest bonds, judged by their lengths, form layers, and the shortest contact between those is I–O at 2.80 Å.", "DFT ends in this structure from a learned potential's guess, which lay near the starting structure.", "Formation energy: −0.224 eV per atom, from fcc Ag (space group Fm-3m), fcc Pd (space group Fm-3m, ferromagnetic in BLYP, unlike the real metal), solid I₂ (space group Cmce) and O₂ molecules.", "Magnetism: no moments survive from a start with parallel spins.", "Band gap (BLYP): 1.39 eV, direct, at the zone-boundary point k = (0.5, 0, 0.5). The conduction bands are as low at a point near k = (0.49, −0.01, 0.18), to within 0.01 eV. Here k is in the reciprocal axes of the conventional cell."]}, "run_times": {"this_calculation": ["The learned potential PET-MAD, first guess at the structure, which DFT may not use (28 atoms): 18 s on 4 vCPUs (Intel Xeon).", "BLYP single point (28 atoms, 3×3×3 k-mesh, spin-polarised): 16 s on 16 vCPUs (AMD EPYC).", "BLYP relaxation, 3 runs (28 atoms): from 14 s (3×3×3 k-mesh, 6 steps) to 56 s (80 k-points, 2 steps) on 16 vCPUs, summing to 95 s.", "BLYP single point with band energies, 3 runs (28 atoms, 3×3×3 k-mesh): from 14 s (bands at 15 k-points) to 25 s (bands at 108 k-points) on 16 vCPUs, summing to 60 s.", "Together these used 47 vCPU-minutes."]}}